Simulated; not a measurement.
{"formula": "Zr6FeTe2", "space_group": "P-62m", "property": "a calculation that gave no result", "of": {"calculation": "a metal's optical spectrum", "settings": {"wavelength": 633, "thickness": 10, "windows": true}}, "method": {"name": "a metal's optical spectrum, for the crystal as relaxed in r²SCAN", "program": "dft"}, "notes": ["The remaining notes are on the crystal's structure and ground state.", "r²SCAN can give a metal moments that are too large, or that the real one lacks, and can choose the wrong order."], "caution": "The crystal's structure or ground state is in some doubt; see the notes after the results.", "structure": {"cell": {"a": 7.765, "c": 3.68}, "sites": [["Zr", "3f", 0.408, 0, 0], ["Zr", "3g", 0.7604, 0, 0.5], ["Fe", "1a", 0, 0, 0], ["Te", "2d", "1/3", "2/3", 0.5]], "relaxed_in": "r²SCAN", "starting_structure": "a measured one from the Crystallography Open Database"}, "ground_state": {"method": "r²SCAN", "program": "dft", "energy_above_hull_meV_per_atom": 0, "magnetic_order": "antiferromagnetic"}, "notes_on_the_results": {"notes": ["The electrons settled in another state when the spectrum was calculated.", "The remaining notes are on the crystal's structure and ground state.", "A non-collinear magnetic order, of which none was calculated, is likely to be lower.", "In its magnetic order, a distortion shifts atoms by up to 0.06 Å, which is averaged out in the structure that is given."]}, "run_times": {"this_calculation": ["r²SCAN single point with independent-particle optics (18 atoms, 240 k-points, 179 empty bands, spin-polarised): 78 min on 32 vCPUs (AMD EPYC)."]}}